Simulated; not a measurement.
{"formula": "MoPd2Pt", "space_group": "I4/mmm", "property": "plasma frequency and Fermi velocity", "method": {"name": "r²SCAN", "program": "The DFT code and BoltzTraP2 26.3.1", "known_error": "In our tests on 28 metals, its plasma frequencies missed the measured ones by 13% in the median and were mostly too high, most of all in the magnets Fe and FeSn, at 1.7 and 2.6 times the measured."}, "notes": ["BoltzTraP2 interpolated the bands from 301 irreducible k-points. The sums over the Fermi surface are at 300 K, without spin–orbit coupling. The plasma frequency is Drude's, unscreened. All electrons are taken to have one mean free path λ, which isn't calculated. Correlations that make electrons heavier are left out."], "values": {"plasma_frequency_eV": 5.31, "rms_fermi_velocity_1e5_m_per_s": 5.26, "resistivity_times_mean_free_path_1e-16_ohm_m2": 9.77, "lowest_plasma_frequency_eV": 3.33, "highest_plasma_frequency_eV": 6.06, "resistivity_times_mean_free_path_along_best_axis_1e-16_ohm_m2": 7.79, "resistivity_times_mean_free_path_along_worst_axis_1e-16_ohm_m2": 19.9}, "structure": {"cell": {"a": 3.837, "c": 8.112}, "sites": [["Mo", "2a", 0, 0, 0], ["Pd", "4d", 0, 0.5, 0.25], ["Pt", "2b", 0, 0, 0.5]], "relaxed_in": "r²SCAN", "starting_structure": "a calculated one from the Alexandria database"}, "ground_state": {"method": "r²SCAN", "program": "dft", "energy_above_hull_meV_per_atom": 75, "magnetic_order": "none"}, "notes_on_the_results": {"notes": ["The plasma frequency is 6.06 eV in the ab plane and 3.33 along c, with a root mean square of 5.31. On their own k-mesh, these sums have 0.58 states per eV and atom at the Fermi level.", "The resistivity times λ is 7.79 × 10⁻¹⁶ Ω m² in the ab plane and 19.9 along c, with a harmonic mean of 9.77."]}, "run_times": {"this_property": ["r²SCAN single point with band energies, 3 runs (4 atoms, 800 k-points): from 8 s (bands at 320 k-points) to 18 s (bands at 301 k-points) on 4 vCPUs, summing to 38 s.", "BoltzTraP2, band interpolation and Boltzmann transport, 2 runs (4 atoms, 5 bands): 7 s (114 irreducible k-points) and 8 s (301 irreducible k-points) on 4 vCPUs (Intel Xeon).", "Together these used 3.5 vCPU-minutes."]}}